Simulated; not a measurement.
{"formula": "Ba3Sb2O", "space_group": "Pbam", "property": "point defect", "of": {"defect": "O vacancy"}, "method": {"name": "HSE06 supercell at one k-point, with the atoms held where r²SCAN+rVV10 left them after a search in PBEsol, and corrected for its size", "program": "VASP 6.6.1, with our DFT code for the band gap and the permittivities, and pydefect 0.10.1 for the correction", "known_error": "Seven anion vacancies' levels were 0.5 eV from measured ones on average."}, "notes": ["Charges from +2 to −2 were calculated, in a supercell of 48 atoms whose images lie 10.2 Å apart. There, at one mean-value k-point, away from Γ, VASP relaxed eight defect structures with PBEsol, and then, with r²SCAN+rVV10, the best at each charge that the defect held. A relaxation stops, often at its first step in the second functional, once it is predicted to gain under 4 meV more in the first or 8 meV in the second, and that gain is counted. One that runs out of steps may have up to 50 meV left. The size correction (after Kumagai and Oba) uses a static permittivity of 15.3 to 17.3 by axis.", "The remaining notes are on the crystal's structure and ground state.", "Without spin–orbit coupling, a narrow gap in r²SCAN+rVV10 of a compound of Sb, Te, Hg or Tl can be too wide as well as too narrow."], "caution": "Some of these results are doubtful; see the notes after them.", "structure": {"cell": {"a": 12.45, "b": 12.689, "c": 5.087}, "sites": [["Ba", "4g", 0.0289, 0.1734, 0], ["Ba", "4g", 0.1812, 0.5157, 0], ["Ba", "4h", 0.2445, 0.7391, 0.5], ["Sb", "4h", 0.0121, 0.3879, 0.5], ["Sb", "4h", 0.1121, 0.9785, 0.5], ["O", "4g", 0.2299, 0.1942, 0]], "relaxed_in": "r²SCAN+rVV10", "starting_structure": "a measured one from the Crystallography Open Database"}, "values": {"host_band_gap_eV": 0.95, "stable_charges": null, "transition_levels": [{"charges": "+2/+1", "above_valence_band_eV": null, "below_conduction_band_eV": null}, {"charges": "+1/0", "above_valence_band_eV": null, "below_conduction_band_eV": null}]}, "ground_state": {"method": "r²SCAN+rVV10", "program": "our DFT code", "energy_above_hull_meV_per_atom": 0, "magnetic_order": "none"}, "notes_on_the_results": {"notes": ["VASP then ran HSE06 on one of the defect's structures and on the perfect cell, with the atoms held. Those are the states that were stable in r²SCAN or might become so, and the hybrid hasn't tested any other charge. The valence-band top is the perfect cell's highest level, moved by r²SCAN's step from its k-point to the true top, and the gap of 1.0 eV is HSE06's by our DFT code. These values leave out spin–orbit coupling, which narrows the ground state's gap by 0.05 eV.", "As the Fermi level rises through the gap, the defect's charge seems to go from +2 to +1, then 0. (+2/+1) isn't settled: at a charge of +1, its electron might trap itself in so polar a crystal, and no distortion that would trap it was calculated. (+1/0) isn't settled: at a charge of +1, its electron might trap itself in so polar a crystal, and no distortion that would trap it was calculated. It isn't known whether the defect can turn negative.", "Counting from the valence-band top, the study from r²SCAN+rVV10's energies, in the same gap, has (+2/+1) not settled; (+1/0) not settled. Not all of that study's levels are settled.", "At a charge of +2, its 4 nearest Ba (at first 2.52 to 2.63 Å away) move by 0.1 to 0.8 Å outwards."]}, "run_times": {"this_property": ["Our DFT code, r²SCAN single point (24 atoms, 12 k-points): 23 s on 4 vCPUs (AMD EPYC).", "Our DFT code, r²SCAN single point (24 atoms, 72 k-points): 17 s on 16 vCPUs (AMD EPYC).", "Our DFT code, r²SCAN single point with band energies, 4 runs (24 atoms, 32 k-points): from 22 s (bands at 34 k-points) to 46 s (bands at 67 k-points) on 16 vCPUs (AMD EPYC), summing to 1.9 min.", "Our DFT code, HSE06 single point with band energies (24 atoms, 8 k-points, bands at 4 k-points): 3.8 min on 32 vCPUs (AMD EPYC).", "Our DFT code, r²SCAN single point with band energies (24 atoms, 32 k-points, bands at 4 k-points): 16 s on 16 vCPUs (AMD EPYC).", "Our DFT code, r²SCAN DFPT Γ-point phonons, permittivity and Born charges with their ground state (24 atoms, 72 k-points, further k-points of its own for the field's response): 7.5 min on 16 vCPUs (AMD EPYC).", "pydefect, finite-size charge corrections, 8 runs: 2 to 4 s each on 4 vCPUs (AMD EPYC), summing to 18 s.", "Its runs, timed or not, include those on the perfect crystal, and the semilocal search for the defect's structures."]}}